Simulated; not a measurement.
{"series": "The size of Zr on a site of Ni in metals", "what_changes": "the host", "about": "These values are gathered from the members' own records, and the series may have further members that aren't given here. A pair of members is compared in the methods that have both. The methods disagree on it if two put it in opposite orders, each by more than any stated margin, and it's otherwise too close to tell if one is within that margin. Signs are counted likewise. A percentage is null where the mean size is within the margin. Agreement between methods doesn't show that they're right.", "quantities": [{"quantity": "the relaxation volume, in Å³", "methods_and_checks": ["Plane-wave PAW DFT, from supercells' stresses, with each method on its own lattice. On about 4×4×4 k-points the main method (PBEsol, or RPBE in Fe, Co and Ni) missed 63 measured volumes of solutes and vacancies in elemental metals by just over 25% of their mean size on average, with every clear sign right, which narrowly fails a mark that was set beforehand. It was worst in iron and for both vacancies that were checked, whose contractions came out about twice the measured ones. No compound was checked. The series' departures from straight lines depend on the k-mesh, and are unsure."], "members": [{"member": "B2 NiAl", "PBEsol": 16.3, "r²SCAN": 17.2, "RPBE": 17.5}, {"member": "fluorite-type NiSi2", "PBEsol": 19.2, "r²SCAN": 22.9, "RPBE": 22.2}, {"member": "orthorhombic NiSi", "PBEsol": 15.4, "r²SCAN": 16.6, "RPBE": 16.6}], "agreement": {"margin": 0.7, "all methods": {"on_each_member's_sign": {"agree": 3, "disagree": 0}, "on_each_pair's_order": {"agree": 2, "disagree": 0, "too_close_to_tell": 1}}, "r²SCAN against PBEsol": {"on_each_member's_sign": {"agree": 3, "disagree": 0}, "on_each_pair's_order": {"agree": 2, "disagree": 0, "too_close_to_tell": 1}, "mean_difference": 1.93, "mean_absolute_difference_as_percent_of_the_mean_size": 11.4, "mean_absolute_difference_in_changes_between_members_as_percent_of_their_mean_size": 73.7}, "RPBE against PBEsol": {"on_each_member's_sign": {"agree": 3, "disagree": 0}, "on_each_pair's_order": {"agree": 3, "disagree": 0}, "mean_difference": 1.8, "mean_absolute_difference_as_percent_of_the_mean_size": 10.6, "mean_absolute_difference_in_changes_between_members_as_percent_of_their_mean_size": 47.4}}}]}